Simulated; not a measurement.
{"formula": "Ba2BiTaO6", "space_group": "R-3", "property": "refractive index and optical absorption", "method": {"name": "r²SCAN by independent particles, moved to HSE06's gap, without excitons, local fields, phonons or spin–orbit coupling", "program": "dft", "known_error": "In our tests on 54 crystals with direct gaps over 1.2 eV, it missed the refractive index measured below the gap by 3% on average, while Abbe numbers were about a quarter too high, and absorption near the edge was often only half the measured."}, "notes": ["The onsets share the error of HSE06's gap. In our tests on 25 oxides of early transition metals to which it gave 2 to 4 eV, HSE06 missed the measured gap, mostly an edge of absorption, by 0.4 eV on average, and was usually too wide.", "Coordinates of k are in the reciprocal axes of the conventional cell.", "The remaining notes are on the crystal's structure and ground state.", "With spin–orbit coupling a gap in r²SCAN is usually too narrow, so it needn't be nearer the real one than the gap without."], "caution": "Some of these results are doubtful; see the notes after them.", "structure": {"cell": {"a": 6.094, "c": 14.717}, "sites": [["Ba", "6c", 0, 0, 0.2511], ["Bi", "3a", 0, 0, 0], ["Ta", "3b", 0, 0, 0.5], ["O", "18f", 0.03, 0.4618, 0.2445]], "relaxed_in": "r²SCAN", "starting_structure": "a calculated one from the Materials Project"}, "values": {"refractive_index_at_long_wavelengths": 2.2, "electronic_permittivity": 4.82, "refractive_index_at_589_nm": 2.27, "refractive_index_at_589_nm_by_polarisation": {"across c": 2.28, "along c": 2.26}, "birefringence_at_long_wavelengths": 0.02, "birefringence_at_589_nm": 0.017, "abbe_number": 22, "onset_of_direct_absorption_at_1_per_μm_eV": 3.67, "onset_above_band_gap_eV": 0.06, "onset_of_direct_absorption_at_10_per_μm_eV": 4.25, "direct_absorption_at_589_nm_per_μm": 0, "efficiency_of_an_ideal_solar_cell_0.5_μm_thick_by_direct_absorption_percent": 0.6}, "ground_state": {"method": "r²SCAN", "program": "dft", "energy_above_hull_meV_per_atom": 10, "magnetic_order": "none"}, "notes_on_the_results": {"notes": ["Every transition is moved up by 0.71 eV, which makes the least direct gap 3.65 eV, as in HSE06. The band gap in HSE06 is 3.62 eV, and without phonons nothing is absorbed between the two.", "The transition across r²SCAN's least direct gap, at the zone-boundary point k = (0.5, 0, 0.5), is allowed: its Kane energy 2|p|²/m is 1.58 eV, as a mean over polarisations (0.86 across c and 3.0 along c).", "The polarisations' onsets lie close together: their spread, from where one reaches 1 per μm to where all do, is 0.07 eV.", "Up to 11 eV, the mean ε₂, smoothed, has peaks of 8.1 at 6.7 eV and 4.8 at 9.4 eV.", "Spin–orbit coupling, which is left out, narrows the least direct gap by 0.64 eV, and may move the onsets by as much. A solar cell's efficiency could be far from this one.", "The remaining notes are on the crystal's structure and ground state.", "Without spin–orbit coupling, a wide gap in r²SCAN of an oxide of Bi is typically within about 10% of the measured edge of absorption."]}, "run_times": {"this_property": ["HSE06 single point with band energies (10 atoms, 4×4×4 k-mesh, bands at 2 k-points): 15 s on 16 vCPUs (AMD EPYC).", "r²SCAN single point with independent-particle optics, 2 runs (10 atoms, 5×5×5 k-mesh): 8 s (1 k-point for the optics, 33 empty bands) and 3.4 min (49 empty bands) on 4 vCPUs (AMD EPYC).", "Together these used 18 vCPU-minutes."]}}